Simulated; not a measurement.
{"formula": "Ti4Ir2O", "space_group": "Fd-3m", "property": "surface energy and work function", "of": {"face": "(1 0 0)", "termination": "half a plane of Ti, with Ti at 0.78 Å beneath it as cut"}, "method": {"name": "r²SCAN on a slab", "program": "dft", "known_error": "In our r²SCAN tests on four faces of Fe and Ni, work functions were 0.25 to 1.0 eV too low, and Fe's mean surface energy matched measurement; other magnets' are untested."}, "notes": ["The slab was started in the crystal's magnetic order, and no other was tried at the face.", "The surface stress is rough: in our test on one face of a metal, it went from 0.8 to 1.9 N/m with the mesh and the thickness.", "The cut leaves half of one plane on each side, and a face that ends in a whole plane can have very different values.", "The cut breaks 35.6 Ti–Ti (3.01 to 3.11 Å), 23.7 Ti–Ir (2.57 to 3.02 Å), 5.9 Ir–Ir (2.99 Å) and 5.9 Ti–O (2.16 Å) bonds per nm², for the two new faces together.", "The slab is bare and stoichiometric. A learned potential (PET-OMat) chose its cut and starting positions, from which r²SCAN relaxed it. A reconstruction may have been missed, and no other thickness was tried.", "The values leave out spin–orbit coupling."], "caution": "The crystal's structure or ground state is in some doubt; see the notes after the results.", "values": {"surface_energy_J_per_m2": 2.36, "work_function_eV": 3.67, "tensile_surface_stress_averaged_over_directions_N_per_m": 1.4, "outer_atoms_move_out_from_slab_middle_A": {"Ti": -0.38}}, "structure": {"origin_choice": 2, "cell": {"a": 11.614}, "sites": [["Ti", "16c", 0, 0, 0], ["Ti", "48f", 0.442, 0.125, 0.125], ["Ir", "32e", 0.2161, 0.2161, 0.2161], ["O", "16d", 0.5, 0.5, 0.5]], "relaxed_in": "r²SCAN", "starting_structure": "a guess, made by putting other elements into another crystal's structure, and relaxing or resizing it with learned potentials", "slab": {"atoms": 56, "thickness_A": 11.6, "surface_cell": {"a": 8.21, "b": 8.21, "gamma": 90.0}}}, "ground_state": {"method": "r²SCAN", "program": "dft", "energy_above_hull_meV_per_atom": 0, "magnetic_order": "ferromagnetic", "kind_of_order_is_decided_in_this_method": false}, "notes_on_the_results": {"notes": ["Another cut of this face gives 2.36 J/m², as the mean of its two sides.", "The remaining notes are on the crystal's structure and ground state.", "The magnetic order is undecided, since the lowest states are too close to rank with confidence. DFT often gives a metal weak moments that the real one lacks, so this one's may not be real."]}, "run_times": {"this_property": ["The learned potential PET-OMat, first guess at the structure, which DFT may not use (28 atoms): 7 s on 4 vCPUs (Intel Xeon).", "The learned potential PET-OMat, screening and relaxations of candidate slabs, 3 runs (at most 96 atoms): from 42 s (1 face) to 1.8 min (4 faces) on 16 vCPUs, summing to 3.2 min.", "r²SCAN relaxation in a fixed cell, 5 runs (spin-polarised, cell with vacuum): from 2.7 min (56 atoms, 25 k-points, 6 steps) to 11 min (56 atoms, 25 k-points, 7 steps) on 16 vCPUs, summing to 36 min.", "r²SCAN single point, 11 runs (spin-polarised): from 1.7 min (56 atoms, 49 k-points, cell with vacuum) to 10 min (28 atoms, 560 k-points) on 16 vCPUs, summing to 51 min.", "Together these used 24 vCPU-hours.", "These runs were for 5 cuts of its faces together."]}}